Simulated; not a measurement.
{"formula": "TbAgAs2", "space_group": "Pnma", "property": "surface energy and work function", "of": {"face": "(0 0 1)", "termination": "TbAgAs, with As at 0.24 Å beneath it as cut"}, "method": {"name": "r²SCAN on a slab", "program": "our DFT code", "known_error": "In our r²SCAN tests, work functions were 0.2 eV too low on average and up to 0.7 (37 faces of 16 crystals), and five elements' mean surface energies within 21% of measurement; compounds' are untested."}, "notes": ["The surface stress is rough: in our test on one face of a metal, it went from 0.8 to 1.9 N/m with the mesh and the thickness.", "The cut isn't flat, but goes round some atoms.", "The cut breaks 14.4 Tb–As (2.95 to 3.15 Å), 4.8 Ag–Ag (2.80 Å), 4.8 Ag–As (2.78 Å) and 4.8 Tb–Ag (3.49 Å) bonds per nm², besides 4.8 As–As (3.05 Å) contacts, for the two new faces together.", "The slab is bare and stoichiometric. A learned potential (PET-OMat) chose its cut and starting positions, from which r²SCAN relaxed it. A reconstruction may have been missed, and no other thickness was tried.", "The remaining notes are on the crystal's structure and ground state.", "Tb is calculated as trivalent, with its 4f electrons held in the core, so their moment and levels are left out. Its PAW file is pslibrary's, regenerated with an added f projector that was set by agreement with VASP."], "structure": {"cell": {"a": 21.023, "b": 3.956, "c": 3.975}, "sites": [["Tb", "4c", 0.1134, 0.25, 0.2326], ["Ag", "4c", 0.2499, 0.25, 0.7311], ["As", "4c", 0.0014, 0.25, 0.7077], ["As", "4c", 0.3425, 0.25, 0.232]], "relaxed_in": "r²SCAN", "starting_structure": "a calculated one from the Materials Project", "slab": {"atoms": 48, "thickness_A": 11.9, "surface_cell": {"a": 3.96, "b": 21.02, "gamma": 90.0}}}, "values": {"surface_energy_J_per_m2": 1.21, "work_function_eV": 4.24, "tensile_surface_stress_averaged_over_directions_N_per_m": 0.5, "outer_atoms_move_out_from_slab_middle_A": {"Tb": -0.49, "As": 0.11, "Ag": -0.11}}, "ground_state": {"method": "r²SCAN", "program": "our DFT code", "energy_above_hull_meV_per_atom": 29, "magnetic_order_without_4f_moments": "none"}, "notes_on_the_results": {"notes": ["Another cut of this face gives 1.24 J/m²."]}, "run_times": {"this_property": ["The learned potential PET-OMat, first guess at the structure, which DFT may not use (16 atoms): 8 s on 4 vCPUs (Intel Xeon).", "The learned potential PET-OMat, screening and relaxations of candidate slabs, 3 runs (at most 112 atoms): from 41 s (1 face) to 5.9 min (15 faces) on 16 vCPUs (AMD EPYC), summing to 7.5 min.", "Our DFT code, r²SCAN relaxation in a fixed cell, 5 runs (cell with vacuum): from 39 s (16 atoms, 100 k-points, 5 steps) to 4.5 min (80 atoms, 14 k-points, 6 steps) on 16 vCPUs, summing to 11 min.", "Our DFT code, r²SCAN single point, 9 runs: from 33 s (16 atoms, 714 k-points) to 4.4 min (80 atoms, 30 k-points, cell with vacuum) on 16 vCPUs, summing to 15 min.", "Together these used 8.8 vCPU-hours.", "These runs were for 5 cuts of its faces together."]}}